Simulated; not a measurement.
{"title": "Selective deposition: binding and first reactions of Ru(tmm)(CO)₃ [tricarbonyl(trimethylenemethane)ruthenium] on α-cristobalite SiO₂(101) with 4.9 Cl per nm²", "notation": "A star marks what is bound to the surface. tmm is trimethylenemethane and CO is carbonyl.", "series": [{"series": "Selective deposition: Ru(tmm)(CO)₃ [tricarbonyl(trimethylenemethane)ruthenium] on each surface", "what_changes": "the surface"}, {"series": "Selective deposition: each precursor on α-cristobalite SiO₂(101) with 4.9 Cl per nm²", "what_changes": "the precursor"}], "method": {"slab": "The slab was cut from the bulk crystal, with two sheets of tetrahedra. Its lowest layers are held at the bulk's places, and their cut bonds are capped with H. Its top was annealed with the learned potential PET-MAD-S 1.6, and r²SCAN+rVV10 then chose among several forms. For this record DFT relaxed all but the 40 held atoms of the slab's 104 (Si₃₂H₈O₅₆Cl₈), in a periodic cell of 12.86 by 12.86 Å at 99° (1.63 nm²) that is 30 Å high.", "dft": "Plane-wave PAW DFT, with a cutoff of 540 eV (around which the plane waves fade out), the Γ point alone, Gaussian smearing of 0.01 eV and a dipole correction. Each gas is one molecule in a box, at the same cutoff. Structures were converged on r²SCAN+rVV10's own forces, to 0.03 eV/Å unless a doubt says otherwise, by our optimiser, in which a learned potential only chooses the next point. Each energy is then a single point with a search for lower electronic states, magnetic ones included. The values in HSE06-D3(BJ), optB88-vdW, rev-vdW-DF2 and ωB97M-V are such single points on r²SCAN+rVV10's structures, and not those methods' own minima or saddles.", "search_for_poses": "Poses of the whole molecule were proposed by the learned potential PET-MAD-S 1.6.0 and another learned potential, from 240 starts and by brief heating. DFT relaxed 6 of the lowest. The bound state is the lowest that stayed whole, of those and of the reactions' own starts, and a lower one may exist.", "search_for_reactions": "The sorts of reaction were chosen by rule, from the molecule's groups and the face's sites. Each was searched with the potential PET-MAD (PET-MAD-S 1.6, learned from r²SCAN without spin), with D3(BJ) added, from many docked starts at a few sites of each kind and from the lowest poses, by climbing from half-made bonds and by driving them. A second search with a learned potential proposed further paths. DFT followed the likeliest paths of the likeliest sorts, going by their tops and by how firmly their products are held. A product is its own path's, and a lower one may lie at another site. A saddle has a negative curvature in DFT, and was followed down on both sides. No barrier was searched for between the gas, the bound state and a path's own start. A lower path, or another reaction altogether, may exist.", "warnings": "The optimiser's points go through the program's interface for dynamics, which can warn of a trajectory's energy whenever the search jumps to an unrelated structure. A real change of electronic state at a given structure shows against its single point, and is then listed as a doubt.", "states": "All of these are r²SCAN+rVV10's, unless a key names another method. An atom's number is its place in the cell, and a bonded neighbour is any atom within about 1.3 times the sum of the covalent radii, which at a saddle can be a mere contact. Energies count from the surface before the step, with any arriving gas far away. An imaginary wavenumber is from DFT's curvature along a direction that the optimiser's model gave, so its size is a lower limit. A slab's gap and edges are those of the whole thin slab at its k-points, surface states and underside included, so they aren't the material's own. Where a molecule has no bound empty level, its LUMO is a state of its box. The dipole is the whole cell's, and is positive where its positive end is on top. Lists of vibrations hold the other atoms still, and so can give a smaller imaginary one. Positions are those of the molecule and the atoms that hold it, with the vacuum along +z."}, "known_errors": ["This method's transition states missed our check against measurements: r²SCAN+rVV10 put 18 of 19, mostly of small molecules on silicon and metals, lower against the gas than experiments do, and was off by 0.38 eV on average (76% of their mean size, or 3.7 decades in a rate at 250 °C), and rev-vdW-DF2 by 0.30 eV (59%). A second check judged r²SCAN+rVV10's mean errors by pass marks that we fixed beforehand. Its measurements are mostly of small molecules, and its desorptions mostly of weakly bound ones, near 200 K. The 55 free-energy barriers to desorption from metals were 22% off, mostly too high, which passes, but is no better than guessing one value for all (rev-vdW-DF2 was 30% off, mostly too low, and misses). Without Au and Ag r²SCAN+rVV10's error is 32%, which would miss. The 31 on bare oxides and graphite were 18% off, which passes (rev-vdW-DF2 was 29% off, and misses). The 20 prefactors of desorption were 1.5 decades off, mostly too high, which only just passes, but is no better than guessing one value for all. The 16 free-energy barriers to a first reaction on metals were 26% off, mostly too low, which misses (rev-vdW-DF2 was 26% off, mostly too low, and misses). The 14 free-energy barriers to a layer's decomposition on metals were 51% off, mostly too high, which misses, and is no better than guessing one value for all (rev-vdW-DF2 was 50% off, and misses). The worst was four times too high, in a perfect layer that left its fragments no free site, and 3 more layers gave no value. The 10 chances that a precursor reacts at a collision were 4.2 decades off, too high in 8, which misses, and is no better than guessing one value for all (rev-vdW-DF2 was 4.0 decades off, too high in 8, and misses). About half of those references are our estimates from the dose that saturates a face, whereas the calculation is for its best site. The 12 chances that H₂ or CH₄ reacts at a collision with a metal were 1.6 decades off, too high in 12, which passes (rev-vdW-DF2 was 1.0 decades off, too high in 10, and passes). The 43 full layers' densities were 27% off, which misses. On metals the outcome was right for 42 of 43 molecules that react on heating, and 18 of 27 that leave whole, which misses. Another 5 of its slowest cases hadn't ended. No rate was checked for a precursor of Mo, Ru or Hf, on a native oxide, or for any precursor on a layer.", "In r²SCAN+rVV10, 39 bound states moved by 0.02 eV on average (1% of the binding), and by 0.2 eV at most. The tops of 34 fastest reactions moved by 0.11 eV (11% of the barrier): four were lower by 0.1 to 0.5 eV, and three were higher, the worst by 0.8 and 1.2 eV. Once a slower reaction's top fell by 0.5 eV, which made it the fastest. Both searches share their potentials and their rules for sites, so they can miss the same path.", "Outside the rates, energies are electronic ones, extrapolated to no smearing, with no zero-point, thermal or entropy terms and no spin–orbit coupling. They hold for this slab and coverage, and the slab's size wasn't varied for this case.", "The face is one ideal slab, without steps, defects or impurities other than any that its description names, and it carries one such molecule in each cell.", "These are calculated steps on ideal slabs, and no forecast of whether or where a film grows, even where the methods agree. A rule that we built on such steps called 22 of 50 published cases of selective deposition rightly (44%), where always saying “no selectivity” gets 25."], "binding": {"value": {"quantity": "adsorption energy, which is negative where it binds. With its sign turned it's the barrier to desorption, if none lies in the way of adsorption", "eV": {"r²SCAN+rVV10": -0.48, "HSE06-D3(BJ)": -0.49, "optB88-vdW": -0.6, "rev-vdW-DF2": -0.37, "ωB97M-V": -0.53}, "agreement": "The slab's 5 methods with dispersion agree on the sign, and span 0.23 eV, or 48% of r²SCAN+rVV10's value."}, "relaxed_poses_above_the_lowest_in_r²SCAN+rVV10_eV": "0.00, 0.01, 0.03, 0.03, 0.03, 0.03. These are the relaxations' own energies, before any search for a lower magnetic state.", "held_by": "no bond or hydrogen bond, going by distances", "shortest_distances_Å": {"its O to the face's Cl": 3.18}, "states": {"the surface alone": {"bonded_neighbours_Å": {"Cl102": "Si82 2.01", "Cl103": "Si83 2.01"}, "bader_charges_e": {"Cl102": -0.78, "Cl103": -0.78}, "gap_eV": {"r²SCAN+rVV10": 6.78, "HSE06-D3(BJ)": 7.74}, "band_edges_from_the_vacuum_eV": {"r²SCAN+rVV10": {"highest_filled": -8.57, "lowest_empty": -1.79}, "HSE06-D3(BJ)": {"highest_filled": -9.26, "lowest_empty": -1.52}}, "dipole_e_Å": -0.64}, "the free molecule": {"bonded_neighbours_Å": {"Ru105": "C118 1.91, C116 1.91, C120 1.91, C107 2.08, C106 2.24, C109 2.24, C108 2.24", "C116": "O117 1.14, Ru105 1.91", "O121": "C120 1.14"}, "bader_charges_e": {"Ru105": 0.9, "C116": 1.01, "O121": -1.19}, "homo_lumo_gap_eV": {"r²SCAN+rVV10": 5.03, "HSE06-D3(BJ)": 5.85}}, "the bound molecule": {"bonded_neighbours_Å": {"Cl102": "Si82 2.02", "Cl103": "Si83 2.01", "Ru105": "C116 1.91, C120 1.91, C118 1.91, C107 2.08, C106 2.24, C109 2.24, C108 2.24", "C116": "O117 1.15, Ru105 1.91", "O121": "C120 1.14"}, "bader_charges_e": {"Cl102": -0.78, "Cl103": -0.78, "Ru105": 0.9, "C116": 1.01, "O121": -1.19, "sum over the atoms from the gas": -0.02}, "gap_eV": {"r²SCAN+rVV10": 4.98, "HSE06-D3(BJ)": 5.81}, "dipole_e_Å": -0.32}}, "vibrations": {"method": "r²SCAN+rVV10, harmonic, with imaginary wavenumbers written as negative", "moving_atoms": "C7H6O3Ru", "zero_point_energy_less_the_reactants_eV": 0.02, "wavenumbers_per_cm": [3223, 3222, 3220, 3130, 3126, 3125, 2109, 2035, 2027, 1507, 1494, 1493, 1368, 1368, 1046, 1046, 989, 967, 927, 899, 899, 825, 824, 796, 765, 570, 554, 550, 486, 485, 476, 472, 467, 442, 433, 433, 394, 351, 351, 121, 110, 105, 103, 97, 89, 58, 54, 36, 34, 31, 13]}, "positions_Å": "Si82 3.55 2.76 12.80; Si83 8.96 9.11 12.83; Cl102 3.23 1.95 14.62; Cl103 8.70 8.44 14.70; Ru105 5.41 4.28 17.03; C106 4.10 2.74 17.98; C107 4.83 3.56 18.89; C108 4.43 4.93 18.93; C109 6.25 3.35 18.88; H110 4.43 1.72 17.81; H111 3.04 2.93 17.84; H112 5.01 5.63 19.51; H113 3.38 5.17 18.82; H114 6.88 4.01 19.46; H115 6.63 2.35 18.74; C116 4.10 4.97 15.82; O117 3.28 5.35 15.12; C118 6.26 3.10 15.77; O119 6.74 2.36 15.06; C120 6.66 5.72 16.93; O121 7.41 6.59 16.95"}, "reactions": [{"sort": "loss of its CO to the gas", "equation": "Ru(tmm)(CO)₃ → Ru(tmm)(CO)₂* + CO", "reacting_bonds": {"where_the_path's_search_began": "at a Cl atom bonded to one Si", "bonds_to_form": ["Ru105–Cl102"], "bonds_to_break": ["Ru105–C116"]}, "outcome": "One saddle was found on the path.", "values": [{"quantity": "barrier, from the bound molecule to the highest saddle", "eV": {"r²SCAN+rVV10": 1.87, "HSE06-D3(BJ)": 1.82, "optB88-vdW": 1.74, "rev-vdW-DF2": 1.82, "ωB97M-V": 1.66}, "agreement": "The slab's 5 methods with dispersion span 0.21 eV, or 11% of r²SCAN+rVV10's value."}, {"quantity": "energy of the highest saddle, from the reactants apart", "eV": {"r²SCAN+rVV10": 1.39, "HSE06-D3(BJ)": 1.32, "optB88-vdW": 1.14, "rev-vdW-DF2": 1.46, "ωB97M-V": 1.13}, "agreement": "The slab's 5 methods with dispersion agree on the sign, and span 0.33 eV, or 24% of r²SCAN+rVV10's value."}, {"quantity": "reaction energy with all the products on the surface, from the reactants apart", "eV": {"r²SCAN+rVV10": 1.16, "HSE06-D3(BJ)": 1.07, "optB88-vdW": 0.94, "rev-vdW-DF2": 1.26, "ωB97M-V": 0.84}, "agreement": "The slab's 5 methods with dispersion agree on the sign, and span 0.42 eV, or 36% of r²SCAN+rVV10's value."}, {"quantity": "reaction energy with the by-product in the gas, from the reactants apart", "eV": {"r²SCAN+rVV10": 1.33, "HSE06-D3(BJ)": 1.24, "optB88-vdW": 1.15, "rev-vdW-DF2": 1.38, "ωB97M-V": 1.01}, "agreement": "The slab's 5 methods with dispersion agree on the sign, and span 0.37 eV, or 28% of r²SCAN+rVV10's value."}, {"quantity": "desorption energy of the by-product, which includes the surface's relaxation afterwards, with no barrier searched for", "eV": {"r²SCAN+rVV10": 0.18, "HSE06-D3(BJ)": 0.16, "optB88-vdW": 0.21, "rev-vdW-DF2": 0.12, "ωB97M-V": 0.18}, "agreement": "The slab's 5 methods with dispersion agree on the sign, and span 0.09 eV, or 50% of r²SCAN+rVV10's value."}], "states": [{"state": "the path's start", "is": "a minimum", "energy_eV": -0.48, "lengths_Å": {"Ru105–Cl102": 4.0, "Ru105–C116": 1.91}, "bonded_neighbours_Å": {"Cl102": "Si82 2.02", "Ru105": "C116 1.91, C120 1.91, C118 1.91, C107 2.08, C106 2.24, C109 2.24, C108 2.24", "C116": "O117 1.15, Ru105 1.91"}, "bader_charges_e": {"Cl102": -0.78, "Ru105": 0.9, "C116": 1.01, "sum over the atoms from the gas": -0.02}, "gap_eV": {"r²SCAN+rVV10": 4.98, "HSE06-D3(BJ)": 5.82}, "dipole_e_Å": -0.32}, {"state": "the saddle", "is": "a saddle", "energy_eV": 1.39, "lengths_Å": {"Ru105–Cl102": 3.05, "Ru105–C116": 3.05}, "angles_deg": {"C116–Ru105–Cl102": 67}, "imaginary_wavenumber_per_cm": 87, "bonded_neighbours_Å": {"Cl102": "Si82 2.03", "Ru105": "C120 1.88, C118 1.88, C107 2.07, C109 2.13, C108 2.26, C106 2.28", "C116": "O117 1.13"}, "bader_charges_e": {"Cl102": -0.77, "Ru105": 0.83, "C116": 1.17}, "gap_eV": {"r²SCAN+rVV10": 2.94, "HSE06-D3(BJ)": 3.84}, "dipole_e_Å": -0.47}, {"state": "the path's end", "is": "a minimum", "energy_eV": 1.16, "lengths_Å": {"Ru105–Cl102": 2.58, "Ru105–C116": 3.99}, "bonded_neighbours_Å": {"Cl102": "Si82 2.05, Ru105 2.58", "Ru105": "C118 1.87, C120 1.88, C107 2.07, C109 2.14, C108 2.26, C106 2.26, Cl102 2.58", "C116": "O117 1.13"}, "bader_charges_e": {"Cl102": -0.75, "Ru105": 0.84, "C116": 1.2}, "gap_eV": {"r²SCAN+rVV10": 3.6, "HSE06-D3(BJ)": 4.5}, "dipole_e_Å": -0.61}, {"state": "the surface after the step", "is": "a minimum", "lengths_Å": {"Ru105–Cl102": 2.56}, "bonded_neighbours_Å": {"Cl102": "Si82 2.05, Ru105 2.56", "Ru105": "C118 1.87, C120 1.89, C107 2.07, C109 2.15, C108 2.26, C106 2.26, Cl102 2.56"}, "bader_charges_e": {"Cl102": -0.75, "Ru105": 0.84}, "gap_eV": {"r²SCAN+rVV10": 3.69, "HSE06-D3(BJ)": 4.58}, "band_edges_from_the_vacuum_eV": {"r²SCAN+rVV10": {"highest_filled": -5.97, "lowest_empty": -2.28}, "HSE06-D3(BJ)": {"highest_filled": -6.49, "lowest_empty": -1.91}}, "dipole_e_Å": -0.64}, {"state": "the leaving gas", "is": "a molecule of CO", "bonded_neighbours_Å": {"C116": "O117 1.13"}, "bader_charges_e": {"C116": 1.21}, "homo_lumo_gap_eV": {"r²SCAN+rVV10": 7.82, "HSE06-D3(BJ)": 9.19}}], "vibrations_at_its_top": {"method": "r²SCAN+rVV10, harmonic, with imaginary wavenumbers written as negative", "moving_atoms": "C7H6ClO3Ru", "zero_point_energy_less_the_reactants_eV": -0.05, "wavenumbers_per_cm": [3219, 3214, 3208, 3123, 3117, 3116, 2155, 2048, 1988, 1505, 1502, 1486, 1383, 1352, 1050, 1041, 1013, 964, 958, 899, 860, 842, 804, 774, 747, 583, 565, 518, 508, 492, 474, 466, 435, 410, 388, 344, 299, 197, 148, 138, 129, 119, 109, 97, 93, 70, 64, 58, 55, 44, 41, 30, 23, -102]}, "positions_Å": {"the saddle": "Si82 3.58 2.77 12.82; Cl102 3.29 2.06 14.69; Ru105 5.22 3.38 16.65; C106 4.51 1.51 17.75; C107 4.79 2.66 18.54; C108 3.90 3.77 18.44; C109 6.19 3.04 18.51; H110 5.23 0.70 17.72; H111 3.48 1.25 17.54; H112 4.14 4.68 18.98; H113 2.85 3.58 18.26; H114 6.48 3.95 19.03; H115 6.94 2.26 18.48; C116 3.06 5.29 15.66; O117 2.69 6.19 16.24; C118 6.48 2.58 15.50; O119 7.28 2.08 14.85; C120 5.92 5.11 16.46; O121 6.46 6.13 16.51", "the surface after the step": "Si82 3.59 2.76 12.81; Cl102 3.16 2.12 14.71; Ru105 4.99 2.52 16.46; C106 4.80 0.44 17.31; C107 4.72 1.51 18.24; C108 3.56 2.33 18.18; C109 5.95 2.26 18.36; H110 5.71 -0.15 17.26; H111 3.89 -0.07 17.00; H112 3.50 3.21 18.81; H113 2.61 1.88 17.91; H114 5.95 3.15 18.98; H115 6.89 1.72 18.32; C118 6.49 2.26 15.35; O119 7.45 2.11 14.73; C120 5.08 4.40 16.41; O121 5.19 5.54 16.48"}}], "rates": {"about": "Rates are by transition-state theory, from each named method's energies on r²SCAN+rVV10's structures, with a value for each temperature. The spread is the range of the methods' logarithms. rev-vdW-DF2 and optB88-vdW are close kin, so their agreement shows little. Gases are ideal, with their translation, rigid rotation, symmetry number and spin. Calculated vibrations are r²SCAN+rVV10's harmonic ones, of the whole molecule and of the surface's light atoms that it engages. A small imaginary one counts as real, and any under 50 cm⁻¹ is raised to that. Every site is taken to cover 0.2 nm², to match the calculated one, to ignore its neighbours and to trap each molecule that strikes it while it's empty. Desorption follows from that by detailed balance. “At once” marks a constant over kT/h, about 10¹³ s⁻¹, where this theory fails and no spread is given. A reaction's rate is how fast an unreacted site is converted for good, if that were its only reaction. A product can fall back until its by-product leaves, or until a further step uses it up, which is assumed to take a second. Only the time that a site spends unreacted is counted, so a rate can exceed that step's. The rate includes the wait for a molecule, so it can't exceed the collisions, and methods that all reach that limit may still differ on the barrier. Tunnelling, other conformers and a weakly bound molecule's free gliding are left out, so the spread isn't the whole error. These are single steps on an ideal face, and not rates of growth.", "celsius": [150, 250, 350, 450], "gas_pressure_Pa": 10, "log10_collisions_with_a_site_per_second": [4.2, 4.2, 4.1, 4.1], "the_whole_molecule": {"vibrations": "calculated", "entropy_of_adsorption_J_per_mol_K_at_250_C_and_1_bar": -177, "desorption": {"log10_rate_constant_per_second": {"r²SCAN+rVV10": [12.8, "at once", "at once", "at once"], "rev-vdW-DF2": ["at once", "at once", "at once", "at once"], "optB88-vdW": [11.3, 12.5, "at once", "at once"], "HSE06-D3(BJ)": [12.6, "at once", "at once", "at once"], "ωB97M-V": [12.1, "at once", "at once", "at once"]}}, "log10_share_of_sites_taken_if_it_did_not_react": {"r²SCAN+rVV10": [-8.6, -9.5, -10.1, -10.5], "rev-vdW-DF2": [-9.9, -10.6, -11.0, -11.3], "optB88-vdW": [-7.1, -8.3, -9.1, -9.6], "HSE06-D3(BJ)": [-8.4, -9.3, -9.9, -10.4], "ωB97M-V": [-7.9, -9.0, -9.6, -10.1], "spread": [2.8, 2.3, 1.9, 1.7]}}, "reactions": [{"equation": "Ru(tmm)(CO)₃ → Ru(tmm)(CO)₂* + CO", "vibrations": "calculated", "over_its_transition_state_from_the_bound_molecule": {"log10_prefactor_per_second_at_250_C": 14.3, "arrhenius_activation_energy_eV_at_250_C": {"r²SCAN+rVV10": 1.85, "rev-vdW-DF2": 1.8, "optB88-vdW": 1.72, "HSE06-D3(BJ)": 1.8, "ωB97M-V": 1.64}, "log10_rate_constant_per_second": {"r²SCAN+rVV10": [-7.8, -3.6, -0.7, 1.4], "rev-vdW-DF2": [-7.2, -3.1, -0.3, 1.7], "optB88-vdW": [-6.3, -2.3, 0.3, 2.3], "HSE06-D3(BJ)": [-7.2, -3.1, -0.3, 1.7], "ωB97M-V": [-5.3, -1.6, 1.0, 2.8], "spread": [2.5, 2.0, 1.7, 1.4]}}, "log10_reverse_rate_constant_per_second": {"r²SCAN+rVV10": [9.7, 10.3, 10.6, 10.9], "rev-vdW-DF2": [10.1, 10.6, 10.9, 11.1], "optB88-vdW": [10.2, 10.6, 10.9, 11.1], "HSE06-D3(BJ)": [9.5, 10.1, 10.5, 10.8], "ωB97M-V": [9.1, 9.7, 10.2, 10.5], "spread": [1.1, 0.9, 0.7, 0.6]}, "desorption_of_its_by_product": {"log10_rate_constant_per_second": {"r²SCAN+rVV10": ["at once", "at once", "at once", "at once"], "rev-vdW-DF2": ["at once", "at once", "at once", "at once"], "optB88-vdW": [12.9, "at once", "at once", "at once"], "HSE06-D3(BJ)": ["at once", "at once", "at once", "at once"], "ωB97M-V": ["at once", "at once", "at once", "at once"]}}, "log10_chance_that_a_colliding_molecule_reacts_before_it_leaves": {"r²SCAN+rVV10": [-20.6, -17.2, -14.9, -13.2], "rev-vdW-DF2": [-21.4, -17.9, -15.5, -13.7], "optB88-vdW": [-17.6, -14.8, -12.9, -11.5], "HSE06-D3(BJ)": [-19.8, -16.6, -14.4, -12.8], "ωB97M-V": [-17.4, -14.7, -12.8, -11.4], "spread": [4.0, 3.2, 2.7, 2.3]}, "log10_rate_per_site_per_second": {"r²SCAN+rVV10": [-16.4, -13.1, -10.8, -9.1], "rev-vdW-DF2": [-17.1, -13.7, -11.3, -9.6], "optB88-vdW": [-13.4, -10.6, -8.7, -7.4], "HSE06-D3(BJ)": [-15.6, -12.4, -10.2, -8.6], "ωB97M-V": [-13.2, -10.5, -8.6, -7.3], "spread": [3.9, 3.2, 2.7, 2.3]}}]}, "run_times": ["placing of the adsorbate's starts, by geometry alone: 6 s on 4 vCPUs (AMD EPYC).", "relaxations with a learned potential, and not DFT, 2 runs (121 atoms): 2 to 50 s each on one shared H100.", "anneals by molecular dynamics, and relaxations with a learned potential, and not DFT, 2 runs (119 to 121 atoms): 40 to 78 s each on one shared H100.", "search for poses with the learned potential PET-MAD-S 1.6.0 and D3 (121 atoms): 1,241 s on 16 vCPUs (Intel Xeon).", "r²SCAN+rVV10 relaxation, with the learned potential PET-MAD choosing the steps, 10 runs (104 to 121 atoms): 42 to 350 s each on 16 vCPUs (AMD EPYC, Intel Xeon).", "r²SCAN+rVV10 single point, with a search for lower electronic states, 8 runs (104 to 121 atoms): 58 to 515 s each on 16 vCPUs (AMD EPYC, Intel Xeon).", "r²SCAN+rVV10 relaxation of a molecule in the DFT code, with the learned potential PET-MAD choosing the steps, 2 runs (2 to 17 atoms): 29 to 42 s each on 8 vCPUs (AMD EPYC).", "r²SCAN+rVV10 single point of a molecule in the DFT code, with a search for lower electronic states, 2 runs (2 to 17 atoms): 29 to 45 s each on 8 vCPUs (AMD EPYC).", "search for the step's paths with the learned potential PET-MAD and D3(BJ) (121 atoms): 3,054 s on 16 vCPUs (Intel Xeon).", "first guesses at the step's saddles with the learned potential PET-MAD and D3(BJ) (121 atoms): 461 s on 16 vCPUs (AMD EPYC).", "searches for saddles and their ends with a learned potential, and not DFT, 3 runs (121 atoms): 46 to 390 s each on one shared H100.", "turning groups about their bonds, with no energies: 2 s on 4 vCPUs (AMD EPYC).", "checks of the proposed structures with the learned potential PET-MAD and D3(BJ) (121 atoms): 145 s on 8 vCPUs (Intel Xeon).", "r²SCAN+rVV10 search for saddles and their ends in the DFT code, with the learned potential PET-MAD choosing the steps (121 atoms): 5,125 s on 32 vCPUs (AMD EPYC).", "rev-vdW-DF2 single point of a molecule in the DFT code, with a search for lower electronic states, 2 runs (2 to 17 atoms): 26 to 36 s each on 8 vCPUs (AMD EPYC).", "optB88-vdW single point of a molecule in the DFT code, with a search for lower electronic states, 2 runs (2 to 17 atoms): 21 to 38 s each on 8 vCPUs (AMD EPYC).", "HSE06-D3(BJ) single point of a molecule in the DFT code, with a search for lower electronic states (17 atoms): 16 s on one H200.", "ωB97M-V single point of a molecule in the DFT code, with a search for lower electronic states (17 atoms): 24 s on one H200.", "HSE06-D3(BJ) single point of a molecule in the DFT code, with a search for lower electronic states (2 atoms): 28 s on 8 vCPUs (AMD EPYC).", "ωB97M-V single point of a molecule in the DFT code, with a search for lower electronic states (2 atoms): 57 s on 8 vCPUs (AMD EPYC).", "rev-vdW-DF2 single point, with a search for lower electronic states, 2 runs (104 to 121 atoms): 49 to 50 s each on 16 vCPUs (AMD EPYC).", "optB88-vdW single point, with a search for lower electronic states, 2 runs (104 to 121 atoms): 42 to 99 s each on 16 vCPUs (AMD EPYC).", "HSE06-D3(BJ) single point, with a search for lower electronic states, 2 runs (104 to 121 atoms): 208 to 355 s each on 16 vCPUs (AMD EPYC, Intel Xeon).", "ωB97M-V single point, with a search for lower electronic states, 2 runs (104 to 121 atoms): 459 to 607 s each on 16 vCPUs (AMD EPYC).", "rev-vdW-DF2 single points on 4 structures in the DFT code, with a search for lower electronic states (121 atoms): 337 s on 16 vCPUs (AMD EPYC).", "optB88-vdW single points on 4 structures in the DFT code, with a search for lower electronic states (121 atoms): 204 s on 16 vCPUs (AMD EPYC).", "HSE06-D3(BJ) single points on 4 structures in the DFT code, with a search for lower electronic states (121 atoms): 1,362 s on 16 vCPUs (Intel Xeon).", "a run of the DFT code that needed more memory (119 atoms): 920 s on 16 vCPUs (AMD EPYC).", "ωB97M-V single points on 4 structures in the DFT code, with a search for lower electronic states (121 atoms): 4,078 s on 32 vCPUs (AMD EPYC).", "r²SCAN+rVV10 force constants by finite differences in the DFT code, 9 runs (104 to 121 atoms): 305 to 2,642 s each on 16 vCPUs (AMD EPYC, Intel Xeon).", "r²SCAN+rVV10 force constants by finite differences in the DFT code, 2 runs (2 to 17 atoms): 186 to 810 s each on 8 vCPUs (AMD EPYC, Intel Xeon)."]}